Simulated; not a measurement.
{"series": "On bare wurtzite ZnO(10-10), one Zn atom takes one tfac after another", "what_changes": "their number", "about": "These values are gathered from the members' own records, and the series may have further members that aren't given here. A pair of members is compared in the methods that have both. The methods disagree on it if two put it in opposite orders, each by more than any stated margin, and it's otherwise too close to tell if one is within that margin. Signs are counted likewise. A percentage is null where the mean size is within the margin. Agreement between methods doesn't show that they're right.", "quantities": [{"quantity": "the energy to take up the last ligand from its acid, in eV", "methods_and_checks": ["A model of a step in thermal atomic layer etching. Materials and reagents are varied systematically, so this pair needn't be a known or workable etch. Each value is the energy of its equation's right side less the left, so a large positive one is a very unfavourable step. What isn't in square brackets is a gas. Each gas is the one written molecule, though some would condense or form dimers, as those of Al and Ga do strongly. Plane-wave PAW DFT, with no zero-point terms. Learned potentials proposed the structures, r²SCAN+rVV10 converged them, and any other method is a single point on those. RPBE has no dispersion term, so can put a state that dispersion binds, as it does a large adsorbed molecule, far too high. This sort missed our check against whether acetylacetone etches oxide powders continuously, a little or not at all, which tests only an order. Over 9 cases, the energy of an atom's whole removal from one flat face in r²SCAN+rVV10 put 7 of 20 like pairs (35%) in the measured order, where the mark was 75% and chance gives 50%. So these energies alone don't tell which oxides an acid etches. No other acid was tested. Split afterwards, 4 of 6 pairs of one valence were right, but only 3 of the other 14. The likely reason is that these energies lack the entropy of the gas that is used up, and so favour a metal that takes more ligands. With two or more ligands on the atom, one search alone can miss a far lower form. "], "members": [{"member": "1", "note": "[surface] + Htfac → [Zn with 1 tfac, 1 H]. tfac is trifluoroacetylacetonate.", "r²SCAN+rVV10": -2.49, "HSE06-D3(BJ)": -2.36, "rev-vdW-DF2": -2.06, "RPBE": -0.97, "ωB97M-V": -2.6}, {"member": "2", "note": "[Zn with 1 tfac, 1 H] + Htfac → [Zn with 2 tfac, 2 H]. tfac is trifluoroacetylacetonate. By a learned potential, the surface with 2 tfac on its Zn atom and 2 H on its O atoms is metastable by about 0.8 eV. Its own record lists a doubt.", "r²SCAN+rVV10": -1.75, "HSE06-D3(BJ)": -1.6, "rev-vdW-DF2": -1.35, "RPBE": -0.2, "ωB97M-V": -1.83}], "agreement": {"margin": 0.03, "all methods but RPBE": {"on_each_member's_sign": {"agree": 2, "disagree": 0}, "on_each_pair's_order": {"agree": 1, "disagree": 0}}, "all methods": {"on_each_member's_sign": {"agree": 2, "disagree": 0}, "on_each_pair's_order": {"agree": 1, "disagree": 0}}, "HSE06-D3(BJ) against r²SCAN+rVV10": {"on_each_member's_sign": {"agree": 2, "disagree": 0}, "on_each_pair's_order": {"agree": 1, "disagree": 0}, "mean_difference": 0.14, "mean_absolute_difference_as_percent_of_the_mean_size": 6.6, "mean_absolute_difference_in_changes_between_members_as_percent_of_their_mean_size": 2.7}, "rev-vdW-DF2 against r²SCAN+rVV10": {"on_each_member's_sign": {"agree": 2, "disagree": 0}, "on_each_pair's_order": {"agree": 1, "disagree": 0}, "mean_difference": 0.415, "mean_absolute_difference_as_percent_of_the_mean_size": 19.6, "mean_absolute_difference_in_changes_between_members_as_percent_of_their_mean_size": 4.1}, "ωB97M-V against r²SCAN+rVV10": {"on_each_member's_sign": {"agree": 2, "disagree": 0}, "on_each_pair's_order": {"agree": 1, "disagree": 0}, "mean_difference": -0.095, "mean_absolute_difference_as_percent_of_the_mean_size": 4.5, "mean_absolute_difference_in_changes_between_members_as_percent_of_their_mean_size": 4.1}, "RPBE against r²SCAN+rVV10": {"on_each_member's_sign": {"agree": 2, "disagree": 0}, "on_each_pair's_order": {"agree": 1, "disagree": 0}, "mean_difference": 1.54, "mean_absolute_difference_as_percent_of_the_mean_size": 72.4, "mean_absolute_difference_in_changes_between_members_as_percent_of_their_mean_size": 4.1}}}]}